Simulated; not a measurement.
{"formula": "Ta2NiS5", "space_group": "Cmcm", "property": "an insulator's onset of absorption, refractive index and limiting solar efficiency", "method": {"name": "an absorption spectrum, starting from the crystal as relaxed in HSE06", "program": "dft", "settings": {"gap": "HSE06", "wavelength": 589, "thickness": 500}, "run_in": "r²SCAN", "in_general": "Direct transitions are summed as independent particles, usually on r²SCAN's bands, and all are moved by one shift, to the chosen method's least direct gap. Excitons, local fields, phonons and spin–orbit coupling are left out. Abbe numbers are typically a quarter too high, and absorption near the edge is often only half the measured. The DFT code gives the shifted dielectric function and the gap's transitions, from few k-points, since it interpolates by k·p theory. Our own scripts work out the absorption, indices, Kane energy and a film's limiting efficiency under NREL's ASTM G173 spectrum."}, "values": {"photon_energy_at_which_absorption_reaches_1_per_μm_in_eV": null, "height_of_the_onset_of_absorption_above_the_band_gap_in_eV": null, "Kane_energy_of_the_transition_across_the_least_direct_gap_in_eV": null, "spread_of_the_onset_of_absorption_between_polarisations_in_eV": null, "absorption_coefficient_at_589_nm_in_per_μm": null, "limiting_solar_efficiency_of_a_film_500_nm_thick_in_%": null, "refractive_index_at_589_nm": null, "refractive_index_at_589_nm_if_that_lies_below_the_direct_gap": null, "long-wave_refractive_index_by_independent_particles": null, "electronic_permittivity_by_independent_particles": null, "birefringence_at_589_nm": null, "birefringence_at_589_nm_if_that_lies_below_the_direct_gap": null, "long-wave_birefringence_by_independent_particles": null, "Abbe_number": null}, "structure": {"cell": {"a": 3.425, "b": 13.745, "c": 15.118}, "sites": [["Ni", "4c", 0, 0.2005, 0.25], ["Ta", "8f", 0, 0.2765, 0.61], ["S", "4c", 0, 0.8078, 0.25], ["S", "8f", 0, 0.1024, 0.1343], ["S", "8f", 0, 0.3378, 0.0505]], "relaxed_in": "HSE06", "starting_structure": "a calculated one from the Materials Project"}, "notes_on_the_results": {"notes": ["Optical spectrum by independent particles, in the DFT code with r²SCAN, on the structure that HSE06 relaxed, without excitons, local fields, phonons or spin–orbit coupling. It has no spin polarisation, since the state in HSE06 has none. Every transition is moved up by 0.48 eV, which makes the least direct gap the same as in HSE06, 0.56 eV. That is also its band gap.", "The transition across r²SCAN's least direct gap, at Γ, is forbidden or nearly so: its Kane energy 2|p|²/m is under 0.01 eV. The first one at that point whose mean Kane energy is 1 eV or more lies 0.89 eV higher.", "Averaged over polarisations, absorption reaches 1 per μm (10⁴ cm⁻¹) at 0.60 eV, which is 0.04 eV above the band gap of 0.56 eV, and 10 per μm at 1.52 eV. At 589 nm (2.10 eV) it is 21 per μm.", "Some polarisation reaches 1 per μm at 0.57 eV, and at 1.42 eV all of them do, a spread of 0.85 eV. By axis, it is first reached at 0.57 eV along a, 1.42 eV along b and 0.66 eV along c.", "Up to 8 eV, the mean ε₂ has 5 peaks, of which the lowest in energy and the most prominent are 4.3 at 1.0 eV, 11 at 2.9 eV, 5.6 at 4.7 eV and 7.7 at 6.0 eV.", "With the ions held, the mean permittivity is 11.49 in the static limit, for a long-wave index of 3.39 and a birefringence of 1.509. At 589 nm the mean refractive index is 3.47 (3.60 along a, 2.74 along b and 4.12 along c), with a birefringence of 1.381. That photon's energy lies above the direct gap, so the index there is the real part of a complex one, and can change fast with the wavelength. The mean index rises by 0.3072 from 656 to 486 nm, for an Abbe number of 8.0, which doesn't count, since the crystal absorbs at or near those wavelengths.", "Sunlight (AM1.5G) offers 64.6 mA/cm² above the band gap of 0.56 eV, of which a film 500 nm thick on a mirror, with no reflection at its front, absorbs 62.1. With only the radiative loss of a perfect absorber with that gap, the film's efficiency would be 16.6%.", "The shift exceeds the gap that it corrects, so the strength of the absorption near the edge is uncertain. Local fields would lower the index and the absorption most for light polarised perpendicular to its layers.", "The unshifted direct gap is under 0.15 eV. The dipoles grow as one over that gap, and a shift doesn't shrink them, so the absorption near the edge can be far too high. These values therefore don't count as results."]}, "run_times": {"this_calculation": ["r²SCAN single point (16 atoms, 40 k-points): 9 s on 4 vCPUs (AMD EPYC).", "r²SCAN single point with independent-particle optics, 2 runs (16 atoms, 225 k-points): 19 s (1 k-point for the optics, 50 empty bands) and 12 min (97 empty bands) on 16 vCPUs.", "Together these used 3.4 vCPU-hours."]}}